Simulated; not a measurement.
{"formula": "SrPdGa4", "space_group": "Pmma", "property": "relaxed structure and formation energy", "method": {"name": "r²SCAN", "program": "dft", "known_error": "On alloys and other crystals with few anions or none in our tests, it missed measured formation enthalpies by 0.05 eV per atom and volumes by 1.5% on average. Its competing phases and elements may have used any of our builds. Put on one zero, their energies agreed within 0.13 meV per atom in nine of ten, but about one magnetic run in fifty ended in another state."}, "notes": ["A learned potential took the relaxation's first steps, and DFT finished it. No distortion of lower symmetry was looked for, except any that an order of spins or orbitals brings, so the crystal may be unstable against one.", "The hull is built from a list of measured and predicted phases of these elements, in the same method. Most of those were relaxed by a learned potential and then loosely by DFT, which in a few left the potential's cell as it was.", "In our tests the cohesive energies of 22 transition metals missed by 0.4 eV per atom on average, and a compound carries its elements' errors in proportion.", "The states at the Fermi level are averaged over about 0.1 eV.", "A label such as Ga1 counts that element's sites, in the structure's order.", "The formation energy is relative to fcc Sr (ferromagnetic in r²SCAN, unlike the real metal; the moments lower that metal by about 8 meV per Sr atom), fcc Pd (ferromagnetic in r²SCAN, unlike the real metal; the moments lower that metal by about 10 meV per Pd atom) and α-Ga."], "values": {"formation_energy_eV_per_atom": -0.469, "energy_above_hull_meV_per_atom": 114, "cohesive_energy_eV_per_atom": 3.34, "band_gap_eV": 0.0, "states_at_fermi_level_per_eV_per_atom": 0.28, "unenhanced_sommerfeld_coefficient_mJ_per_K2_per_mol_of_atoms": 0.66, "density_g_per_cm3": 6.5, "volume_Å3_per_atom": 20.12, "magnetic_order": "none", "dimensions_of_bonding": 3, "is_polar": false, "nearest_neighbours_Å": {"Pd–Ga": 2.4, "Sr–Pd": 3.16}, "neighbours": {"Sr": "1 Pd at 3.16 Å and 12 Ga at 3.23 to 3.55 Å", "Pd": "8 Ga (2 at 2.40, 4 at 2.64 and 2 at 2.77 Å) and 1 Sr at 3.16 Å", "Ga1": "2 Pd at 2.40 Å (180° apart), 8 Ga (4 at 2.87 and 4 at 2.99 Å) and 2 Sr at 3.55 Å", "Ga2": "2 Pd at 2.77 Å, 8 Ga (4 at 2.87, 2 at 2.93 and 2 at 3.00 Å) and 2 Sr at 3.23 Å [distorted cuboctahedron]", "Ga3": "2 Pd at 2.64 Å (102° apart), 5 Ga (1 at 2.93, 3 at 2.99 and 1 at 3.00 Å) and 4 Sr (2 at 3.28 and 2 at 3.51 Å) [1 more Ga at 3.39 Å]"}, "lowest_mixture_of_other_formulas": [{"formula": "SrGa4", "space_group": "I4/mmm", "share_of_atoms": 0.417, "formation_energy_eV_per_atom": -0.479, "structure_is_from": "the Materials Project"}, {"formula": "SrPdGa3", "space_group": "Cmcm", "share_of_atoms": 0.417, "formation_energy_eV_per_atom": -0.659, "structure_is_from": "the Materials Project"}, {"formula": "PdGa", "space_group": "P2_13", "share_of_atoms": 0.167, "formation_energy_eV_per_atom": -0.656, "structure_is_from": "the Materials Project"}], "energy_above_that_mixture_meV_per_atom": 114}, "structure": {"cell": {"a": 7.827, "b": 4.101, "c": 7.523}, "sites": [["Sr", "2e", 0.25, 0, 0.3945], ["Pd", "2e", 0.25, 0, 0.8148], ["Ga", "2a", 0, 0, 0], ["Ga", "2f", 0.25, 0.5, 0.0623], ["Ga", "4j", 0.059, 0.5, 0.7168]], "relaxed_in": "r²SCAN", "before_relaxation": {"source": "a calculated one from the Alexandria database", "space_group": "Pmma", "cell": {"a": 7.768, "b": 4.256, "c": 7.477}, "sites": [["Sr", "2e", 0.25, 0, 0.3848], ["Pd", "2e", 0.25, 0, 0.804], ["Ga", "2a", 0, 0, 0], ["Ga", "2f", 0.25, 0.5, 0.0575], ["Ga", "4j", 0.0622, 0.5, 0.7042]]}}, "notes_on_the_results": {"notes": ["Another structure of this formula, one built by analogy with a form of SrPdIn₄, in space group Cmcm, lies 24 meV per atom below the crystal. That structure has a formation energy of −0.493 eV per atom and 19.6 Å³ per atom, and is listed with 12 atoms in its primitive cell. On its own mesh of k-points, that structure's gap is zero in r²SCAN.", "No moments survive from a start with parallel spins.", "Its electrons could fill whole bands, but these overlap the next by at least 1.90 eV."]}, "run_times": {"relaxation_and_ground_state": ["The learned potential PET-MAD, first guess at the structure, which DFT may not use (12 atoms): 11 s on 4 vCPUs (Intel Xeon).", "r²SCAN single point, 4 runs (12 atoms): from 17 s (54 k-points, spin-polarised) to 32 s (360 k-points) on 4 vCPUs, summing to 92 s.", "r²SCAN relaxation, 2 runs (12 atoms): 19 s (160 k-points, 6 steps) and 19 s (360 k-points, 5 steps) on 16 vCPUs (Intel Xeon).", "r²SCAN single point with band energies (12 atoms, 192 k-points, bands at 190 k-points): 17 s on 16 vCPUs (Intel Xeon).", "Together these used 22 vCPU-minutes."]}}